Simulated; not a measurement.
{"formula": "Tb3WO6(BO3)", "space_group": "P6_3", "property": "point defect", "of": {"defect": "Si on B's site"}, "method": {"name": "HSE06 supercell at one k-point, with the atoms held where r²SCAN left them after a search in PBEsol, and corrected for its size", "program": "VASP 6.6.1, with our DFT code for the band gap and the permittivities, and pydefect 0.10.1 for the correction"}, "notes": ["Charges from +1 to −1 were calculated, in a supercell of 84 atoms whose images lie 10.0 Å apart. There, at one mean-value k-point, away from Γ, VASP relaxed ten defect structures with PBEsol, and then, with r²SCAN, the best at each charge that the defect held. A relaxation stops, often at its first step in the second functional, once it is predicted to gain under 4 meV more in the first or 8 meV in the second, and that gain is counted. One that runs out of steps may have up to 50 meV left. The size correction (after Kumagai and Oba) uses a static permittivity of 14.2 to 15.8 by axis.", "Only the nearest neighbours are listed, so longer bonds may be left out.", "In such a compound of W, HSE06's gap may be too wide as well as too narrow, and the levels' depths err with it.", "The remaining notes are on the crystal's structure and ground state.", "Tb is calculated as trivalent, with its 4f electrons held in the core, so their moment and levels are left out. Its PAW file is pslibrary's, regenerated with an added f projector that was set by agreement with VASP.", "Tb's filled 4f level can really lie above the anions' bands, and narrow the gap greatly.", "The gap in r²SCAN is usually too narrow, unless a real 4f level lies inside it.", "The ground state's values with spin–orbit coupling are our DFT code's without it, plus the changes that VASP finds in r²SCAN, since our DFT code can't add it with our PAW files that hold 4f electrons in the core."], "values": {"host_band_gap_eV": 4.86, "stable_charges": [1, -1], "further_charges_may_be_stable": true, "transition_levels": [{"charges": "+1/-1", "above_valence_band_eV": 4.06, "below_conduction_band_eV": 0.8}]}, "structure": {"cell": {"a": 8.478, "c": 5.363}, "sites": [["Tb", "6c", 0.0833, 0.358, 0], ["W", "2b", "1/3", "2/3", 0.458], ["B", "2a", 0, 0, 0.3368], ["O", "6c", 0.0523, 0.181, 0.3462], ["O", "6c", 0.1337, 0.619, 0.2245], ["O", "6c", 0.1977, 0.7315, 0.6653]], "relaxed_in": "r²SCAN", "starting_structure": "a calculated one from the Materials Project"}, "ground_state": {"method": "r²SCAN", "program": "our DFT code", "energy_above_hull_meV_per_atom": 3, "magnetic_order_without_4f_moments": "none"}, "notes_on_the_results": {"notes": ["VASP then ran HSE06 on three of the defect's structures and on the perfect cell, with the atoms held. Those are the states that were stable in r²SCAN or might become so, and the hybrid hasn't tested any other charge. The valence-band top is the perfect cell's highest level, moved by r²SCAN's step from its k-point to the true top, and the gap of 4.9 eV is HSE06's by our DFT code. These values leave out spin–orbit coupling, which narrows the ground state's gap by 0.06 eV. The 4f electrons of Tb are held in the core, so any band edge, level or trapping that they would bring is left out.", "As the Fermi level rises through the gap, the defect's charge goes from +1 to −1. (+1/−1) lies 4.06 eV above the valence-band top and 0.80 eV below the conduction-band bottom. It takes more than one electron at once, but there the charge 0 lies 0.05 eV higher, so near that a negative U isn't shown.", "Counting from the valence-band top, the study from r²SCAN's energies, in the same gap, has (+1/0) at 4.00 eV; (0/−1) at 4.02 eV.", "At a charge of +1, it has 3 O at 1.57 Å, where B had 3 O at 1.37 Å, and lies 0.4 Å off the site. At a charge of −1, it has 3 O at 1.63 Å and 1 B at 1.97 Å, where B had 3 O at 1.37 Å, and lies 0.4 Å off the site."], "on_the_method": {"known_error": "Twenty donors' levels were 0.13 eV from measured ones on average, but the eight deeper than 0.1 eV were 0.3 off and the worst 1.2."}}, "run_times": {"this_property": ["Our DFT code, r²SCAN single point (28 atoms, 45 k-points): 21 s on 4 vCPUs (AMD EPYC).", "Our DFT code, HSE06 single point with band energies (28 atoms, 36 k-points, bands at 2 k-points): 3.3 min on 16 vCPUs (Intel Xeon).", "Our DFT code, r²SCAN single point with band energies (28 atoms, 96 k-points, bands at 4 k-points): 22 s on 4 vCPUs (Intel Xeon).", "Our DFT code, r²SCAN DFPT Γ-point phonons, permittivity and Born charges with their ground state (28 atoms, 45 k-points): 39 min on 4 vCPUs (AMD EPYC 9R45).", "pydefect, finite-size charge corrections, 11 runs: 2 to 3 s each on 4 vCPUs (AMD EPYC), summing to 30 s.", "Its runs, timed or not, include those on the perfect crystal, and the semilocal search for the defect's structures."]}}